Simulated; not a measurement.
{"fragment": "RuCl", "formula": "RuCl", "face": "CsCl-type RuSi(110)", "about": "Part of a network of reactions for the thermal atomic layer deposition of RuSi on itself. The slab was cut from the crystal at rev-vdW-DF2's lattice (a = 2.931 Å), and is 6.3 Å thick, with its lowest 50% of atoms held and Ru and Si outermost. In rev-vdW-DF2 it had the lowest surface energy of 8 endings of 5 low-index faces that aren't polar, each in its smallest cell, at chemical potentials midway between those of the film's equilibria with its two neighbouring solids. In rev-vdW-DF2's tests of this slab with Cl, CO and an adatom, a finer k-mesh than the energies' moved an energy of adsorption by up to 0.03 eV (1.5%), a wider cell (where the site was the same) by 0.02 eV (1.1%), and more held layers by 0.04 eV (2.2%), where the percentages are of those energies' mean size. The film is taken to be this form of the crystal, though it may grow in another, or be amorphous.", "method": "Plane-wave PAW DFT. rev-vdW-DF2 made the structures and vibrations, from starts that learned potentials proposed, and r²SCAN+rVV10, optB88-vdW and RPBE are single points on those structures. optB88-vdW is close kin to rev-vdW-DF2, so their agreement shows little, and RPBE has no dispersion, so it binds large fragments too weakly. A star marks what is adsorbed. Each fragment is alone in its cell on a clean face, where a film that grows is crowded and rough. Energies are electronic, with no zero-point energy unless they say so. The slab is Ru32Si32, with its lowest 32 atoms held, in a cell of 0.97 nm² by 22.5 Å, with a dipole correction. Its k-mesh is 2×2 shifted for structures and 3×3 for energies, which are extrapolated from a Gaussian smearing of 0.2 eV. Each energy had a search for lower electronic states. rev-vdW-DF2's also tested for a magnet, and the other methods have spin only where it found one. Free molecules and solids were relaxed in rev-vdW-DF2 too, in cells and meshes of their own, and each method has one cutoff for them and the slab. Atoms count as bonded within 1.22 times the sum of their covalent radii plus 0.1 Å, and hollows of different stacking aren't told apart. Wavenumbers are with the slab held still, so by the reduced mass the stretch of a bond to one of its atoms is too low, by up to about half where that atom is much the lighter.", "search": "The learned potential PET-MAD relaxed 40 starts, which were made by docking it at random sites. It then tried 16 changes to the lowest. Another learned potential relaxed 48 more starts. DFT relaxed 2 of the proposed structures.", "known_errors": ["Against 9 binding energies of H, O and small molecules on Ru, Rh and Ir, derived from measurements, the mean absolute error was 0.33 eV (29% of the mean size) in rev-vdW-DF2, 0.49 (43%) in r²SCAN+rVV10, 0.33 (29%) in optB88-vdW and 0.29 (25%) in RPBE. In rev-vdW-DF2, all of them were too strong. RPBE's error is mostly that of NH₃ and two alkanes, which it binds too weakly or not at all. In rev-vdW-DF2, 7 differences between them of over 0.2 eV (0.61 on average) were 25% off, and 100% had the right sign. So rev-vdW-DF2 missed our pass mark (0.2 eV and 25%, with differences under 50% off and 85% right in sign). Trends between faces are barely tested. No measured case had a halogen, a precursor or a large ligand, or was on Mo or a compound.", "In all 26 whole reactions that were checked against tabulated enthalpies (of metal halides, carbonyls and RuO₄), all four methods put the way from the gaseous precursor to the film too far uphill, by a mean 1.6 to 1.9 eV a molecule (47% to 57% of the mean size). Their spread doesn't show this error, and how it's shared among the steps is unknown.", "A random 75 early fragments were searched again, about three times as hard and from another seed. In rev-vdW-DF2 that found a state over 0.1 eV lower (3% of a mean formation energy) in 6 of them, by at most 0.8 eV. The larger ones among them had had about 50 to 65 starts on PET-MAD, where later ones have 112."], "formation_energy_eV": {"reaction": "Ru(solid) + HCl(g) → RuCl* + 0.5 H2(g)", "rev-vdW-DF2": 0.28, "r²SCAN+rVV10": 0.16, "optB88-vdW": 0.15, "RPBE": 0.36, "range": "0.21 eV, 88% of their mean size (0.13 eV without RPBE)", "signs": "agree"}, "in_rev-vdW-DF2": {"bonded": "Ru to 2 Ru and 2 Si", "bonds_to_the_slab_Å": {"Ru1–Si(s)": [2.27, 2.27], "Ru1–Ru(s)": [2.56, 2.67]}, "own_bonds_Å": {"Ru1–Cl2": 2.21}, "bader_charge_e": -0.83, "bader_charges_e": {"Ru1": -0.4, "Cl2": -0.43}, "work_function_eV": {"clean": 5.14, "with_it": 5.71}, "d_band_centre_of_the_bonded_atoms_when_clean_eV": -1.33, "largest_move_of_a_slab_atom_Å": 0.32, "wavenumbers_cm-1": "40 50 105 163 203 394", "poses_and_their_eV_above_it_on_the_structures_mesh": [["Ru to 2 Ru and 2 Si", 0.0], ["Ru to 2 Ru and 2 Si; Cl to 1 Ru", 0.36]], "structure_Å": "Ru1 0.00 0.00 1.43; Cl2 -0.06 0.04 3.65; Si(s) 1.11 1.39 0.02; Si(s) -0.94 -1.51 0.02; Ru(s) 1.78 -1.26 -0.11; Ru(s) -1.68 1.18 -0.10"}, "run_times": ["a search for a fragment's poses with the learned potential PET-MAD (66 atoms): 93 s on 16 vCPUs (AMD EPYC).", "relaxations with a learned potential, and not DFT (66 atoms): 6 s on one shared H100.", "rev-vdW-DF2 relaxation of a slab, 3 runs (64 to 66 atoms): 22 to 132 s each on 16 vCPUs (AMD EPYC).", "rev-vdW-DF2 single point on a slab, with a search for lower electronic states, 3 runs (64 to 66 atoms): 13 to 253 s each on 16 vCPUs (AMD EPYC).", "r²SCAN+rVV10 single point on a slab, with a search for lower electronic states, 2 runs (64 to 66 atoms): 57 to 81 s each on 16 vCPUs (AMD EPYC).", "optB88-vdW single point on a slab, with a search for lower electronic states, 2 runs (64 to 66 atoms): 25 to 38 s each on 16 vCPUs (AMD EPYC).", "RPBE single point on a slab, with a search for lower electronic states, 2 runs (64 to 66 atoms): 15 to 27 s each on 16 vCPUs (AMD EPYC).", "rev-vdW-DF2 force constants of an adsorbate by finite differences in the DFT code (66 atoms): 147 s on 16 vCPUs (AMD EPYC)."]}